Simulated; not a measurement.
{"formula": "Rb5NpO5", "space_group": "C2/m", "property": "magnetic ground state among collinear orders", "method": {"name": "r²SCAN+rVV10", "program": "dft", "known_error": "On compounds of Ce, Yb and the actinides in our tests, it told rightly whether a magnet has a net moment or is an antiferromagnet in 29 of 41, and gave moments to 30 of 43 that have no magnetic order."}, "notes": ["The moments are spins alone, and a site's is that within a sphere whose radius is about 0.4 of its atom's shortest bond.", "A label such as O2 counts that element's sites, in the structure's order.", "The values with spin–orbit coupling rest on a further run, with no atom moved and the spins started along c. All the others leave it out. A small change in an actinide's spin doesn't show that the coupling matters little.", "A partly filled 5f shell has several states in r²SCAN, and a calculation can end in one that is up to 0.1 eV per atom above the lowest, with another gap and another ranking of the magnetic orders.", "The moments on neptunium are the spins alone, without the orbital moment, which opposes the spin and is usually as large or larger. The real moments on neptunium, and their order, may be quite different, or they may vanish.", "The fillings of the 5f orbitals in these states weren't compared, so some of the difference between them may not be a coupling of the spins.", "r²SCAN puts the filled 5f levels of neptunium too high and the empty ones too low, so the real gap may be much wider than r²SCAN's, as it was by 1.5 to 2 eV in our tests of three dioxides.", "The ground state's two gaps alone don't show whether spin–orbit coupling has inverted the bands."], "caution": "Some of these results are doubtful; see the notes after them.", "structure": {"cell": {"a": 14.399, "b": 4.4, "c": 9.637, "beta": 103.03}, "sites": [["Rb", "2a", 0, 0, 0], ["Rb", "4i", 0.3458, 0, 0.6378], ["Rb", "4i", 0.3634, 0, 0.2463], ["Np", "2c", 0, 0, 0.5], ["O", "2d", 0, 0.5, 0.5], ["O", "4i", 0.0068, 0, 0.2908], ["O", "4i", 0.143, 0, 0.559]], "relaxed_in": "r²SCAN+rVV10", "starting_structure": "a calculated one from the Alexandria database"}, "values": {"magnetic_order": "antiferromagnetic", "kind_of_order_is_decided_in_this_method": true, "net_moment_μB_per_formula_unit": 0.0, "site_moments_μB": {"Np": [1.0, -1.0], "O2": [0.05, -0.05], "O3": [0.05, -0.05]}, "with_spin_orbit": {"sizes_of_spin_moments_μB": {"Np": 0.94}}, "without_it_on_the_same_k_points": {"sizes_of_spin_moments_μB": {"Np": 1.0}}, "list_of_orders": [{"order": "the ground state's order (spins opposed in all of the Np–Np pairs at 4.40 Å, half at 7.53 Å and none at 9.64 Å)", "energy_meV_per_magnetic_atom": -45}, {"order": "spins opposed in all of the Np–Np pairs at 4.40 Å, half at 7.53 Å and all at 9.64 Å", "energy_meV_per_magnetic_atom": -31}, {"order": "spins opposed in none of the Np–Np pairs at 4.40 Å, none at 7.53 Å and all at 9.64 Å", "energy_meV_per_magnetic_atom": -3.4}, {"order": "parallel spins", "energy_meV_per_magnetic_atom": 0}]}, "ground_state": {"method": "r²SCAN+rVV10", "program": "dft", "energy_above_hull_meV_per_atom": 0}, "notes_on_the_results": {"notes": ["By their coarse meshes of k-points, the list's energies can be several meV off.", "Spins are opposed in all of the Np–Np pairs at 4.40 Å. The spins form alternating (110) layers, 4.2 Å apart. The pairs that O bridges at over 140° are Np–O–Np at 4.40 Å (180°), all opposed.", "This is the lowest state found from seven collinear starts. The list's distances and energies, per Np, are from rougher runs with fewer k-points, on the structure relaxed from parallel spins. With the full k-points, and relaxed only where that promised a gain, this state lies 43 meV per Np below parallel spins. Relaxing this order promised next to no gain, so its structure is the one to which the parallel start relaxed. The list leaves out further states, from +0.5 up. In the list, the states at −3.4 and 0 are metals."]}}